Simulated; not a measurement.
{"formula": "Ti5NbIr2", "space_group": "P-4m2", "property": "magnetic ground state among collinear orders", "method": {"name": "r²SCAN", "program": "dft", "known_error": "On metals with no moment on V to Ni or in an f shell in our tests, it told rightly whether a magnet has a net moment or is an antiferromagnet in 4 of 7, gave moments to 7 of 18 that have no magnetic order, and made weak magnets' moments several times too large. Its competing phases and elements may have used any of our builds. Put on one zero, their energies agreed within 0.13 meV per atom in nine of ten, but about one magnetic run in fifty ended in another state."}, "notes": ["The moments are spins alone, and a site's is that within a sphere whose radius is about 0.4 of its atom's shortest bond.", "A label such as Ti1 counts that element's sites, in the structure's order.", "The values with spin–orbit coupling rest on a further run, with no atom moved and the spins started along c. All the others leave it out."], "caution": "Some of these results are doubtful; see the notes after them.", "structure": {"cell": {"a": 5.056, "c": 4.963}, "sites": [["Ti", "1a", 0, 0, 0], ["Ti", "4k", 0.2498, 0.5, 0.2465], ["Nb", "1d", 0, 0, 0.5], ["Ir", "2g", 0, 0.5, 0.7474]], "relaxed_in": "r²SCAN", "starting_structure": "a calculated one from the Open Quantum Materials Database"}, "values": {"magnetic_order": "antiferromagnetic", "kind_of_order_is_decided_in_this_method": false, "net_moment_μB_per_formula_unit": 0.0, "site_moments_μB": {"Ti1": [0.06, -0.06], "Ti2": [0.3, -0.3]}, "with_spin_orbit": {"sizes_of_spin_moments_μB": {"Ti": {"from": 0.06, "to": 0.3}}}, "without_it_on_the_same_k_points": {"sizes_of_spin_moments_μB": {"Ti": {"from": 0.06, "to": 0.3}}}, "list_of_orders": [{"order": "the ground state's order (spins opposed in none of the Ti2–Ti2 pairs at 2.53 Å, none at 3.03 Å and all at 3.09 Å)", "energy_meV_per_magnetic_atom": -2.5}, {"order": "spins opposed in none of the Ti2–Ti2 pairs at 2.53 Å, all at 3.03 Å and all at 3.09 Å", "energy_meV_per_magnetic_atom": -2.3}, {"order": "spins opposed in none of the Ti2–Ti2 pairs at 2.53 Å, all at 3.03 Å and none at 3.09 Å", "energy_meV_per_magnetic_atom": -1.1}, {"order": "parallel spins", "energy_meV_per_magnetic_atom": 0}]}, "ground_state": {"method": "r²SCAN", "program": "dft", "energy_above_hull_meV_per_atom": 0}, "notes_on_the_results": {"notes": ["By their coarse meshes of k-points, the list's energies can be several meV off.", "The magnetic order is undecided, since the lowest states are too close to rank with confidence. One of them has a net moment of 1.4 μB per formula unit, and the values are for another. Spins are parallel out to 3.03 Å, and opposed in all of the Ti2–Ti2 pairs at 3.09 Å. The spins form (001) layers 2.5 Å apart, two up and two down. DFT often gives a metal weak moments that the real one lacks, so this one's may not be real.", "This is the lowest state found from 14 collinear starts. The list's distances and energies, per magnetic atom, are from rougher runs with fewer k-points, on the structure relaxed from parallel spins. With the full k-points, and relaxed only where that promised a gain, this state lies 2.5 meV per magnetic atom below parallel spins. Relaxing this order promised next to no gain, so its structure is the one to which the parallel start relaxed. The list leaves out further states, from +8.7 up. The atoms that count as magnetic here are 4/5 of the Ti."]}}